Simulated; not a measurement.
{"material": "amorphous SiO₂/largely crystalline HfO₂ with an oxide layer of 50% Ga and 50% Sc", "family": "dipole layers between amorphous silica and largely crystalline hafnia", "design": {"dopant": "Ga", "codopant": "Sc", "share": 50}, "added_cations_1e14_per_cm2": {"Ga": 3.63, "Sc": 3.63}, "method": "Learned potentials made this structure. NEP89 quenched the two films, and PET-MAD relaxed them, and then, with every mass set to 25 u, melted the middle of the stack at 5000 K, held it at 3200 K for 4.5 ps, cooled it to 1400 K in 9 ps and then to 100 K, and relaxed it. r²SCAN at 500 eV (PAW, Γ point, dipole correction) then relaxed it for up to 12 steps, towards 0.12 eV/Å. Atoms tagged 0 stayed where the potentials put them, and those tagged 2 moved as one body. The undoped stacks' and crystalline oxides' values were calculated beforehand in the DFT code, with the same PAW files. A threshold shift is the vacuum step of a blank, which is the same stack with a layer of HfO₂, less this stack's.", "check_against_measurements": "This method missed its check: for six elements, differences between mean shifts were 0.32 V off, where 0.25 was allowed and predicting no change gives 0.44. That supports a large change's direction, and not its size. The other quantities are unchecked. No measured shift was compared for Ga. Measured with Sc alone, in other stacks: −0.05 V for a whole film of its oxide, with fixed charge taken out (Adachi et al., ECS Transactions 11(4), 157, 2007).", "limits": "There is no silicon channel, gate metal or fixed charge, and the layer was put at the interface by hand. The potentials have no explicit long-range electrostatics. PET-MAD's energies favour large dipoles more than r²SCAN's do, so it probably exaggerates differences between layers. The slab's free faces can set its gap. The melt's height is fixed by an assumed volume for each oxide, which the added thickness mostly repeats.", "note": "This is one small glass. Its step scatters from glass to glass by 0.6 to 1.2 V, depending on the layer, so only the mean of many is a prediction. A state's shares are as the DFT code divides it among the atoms, and another division would give other shares.", "zero_of_the_shifts": "The blank only adds HfO₂ to HfO₂, which should shift nothing, yet its vacuum step lies 0.26 ± 0.05 V from that of the stack with no layer, for an unknown cause. So the zero of these shifts is unsure by about that much, and those from the blank were mostly more negative than the measured ones. This layer's mean shift is negative from the blank and positive from the stack with no layer, so the calculation doesn't show which way it moves a threshold.", "threshold_shift_of_all_cells_V": {"mean": -0.052, "standard_error": 0.061, "cells": 126, "mean_from_the_stack_with_no_layer": 0.207}, "r2SCAN": {"vacuum_step_hafnia_less_silica_eV": -1.463, "slab_gap_eV": 3.587, "highest_filled_state_shares": {"Si": 0.0, "O": 0.96, "Hf": 0.04, "Sc": 0.0, "Ga": 0.0}, "lowest_empty_state_shares": {"Si": 0.02, "O": 0.38, "Hf": 0.1, "Sc": 0.35, "Ga": 0.14}, "threshold_shift_V": 0.067, "largest_force_left_eV_per_angstrom": 0.074, "dopants": {"Ga": {"effective_coordination_number": 4.07, "oxygen_bond_angstrom": 1.884, "share_of_its_oxygens_on_Si": 0.4, "share_of_its_oxygens_on_Hf": 0.67}, "Sc": {"effective_coordination_number": 4.96, "oxygen_bond_angstrom": 2.072, "share_of_its_oxygens_on_Si": 0.4, "share_of_its_oxygens_on_Hf": 0.6}}, "Si_O_Si_bridges": 42, "oxygens_on_one_Si": 12, "O_O_bonds": 0}, "structure_from_the_learned_potentials": {"cell_angstrom": [10.5, 10.5, 29.0], "elements": "Si O O Si O O O O O O O O O O Si O O O O Si O Si O Si O O O Si O O Si O Si Si O O O O O Si O O Si Si Si Si Si O O O O O O Si Si O O O Si Si Si Si O O O O O O Si Si O O O O Hf O O Hf Hf O O Hf O O O O O Hf Hf O O Hf Hf O O Hf O O O O O Hf O O O Hf Hf Hf O O Hf O O O Hf O O O O O O O O Hf O Hf Hf Hf Hf O O O O O O O O Hf Hf Hf Hf O O O O Sc Ga Ga Ga Sc O O O O O O O O Sc O Sc Ga O O", "tags": "10011111001101001000000010101101100110010001010000011001001111001111100122122122222111111222112121112121222112121222112211221121211122121222111111111111111111111111", "positions_angstrom": [[5.765, 5.585, 10.064], [6.033, 1.217, 6.503], [3.886, 8.082, 8.819], [3.056, 5.567, 11.836], [0.654, 2.185, 11.632], [9.645, 7.233, 11.189], [10.124, 0.379, 10.08], [6.565, 4.288, 10.686], [4.447, 2.524, 8.229], [1.002, 2.716, 5.466], [2.672, 4.01, 11.918], [7.595, 1.936, 11.261], [8.086, 0.843, 8.188], [1.373, 7.804, 9.87], [3.244, 1.565, 8.759], [6.092, 9.52, 8.035], [1.514, 6.206, 11.78], [9.304, 9.105, 8.237], [6.905, 5.936, 6.231], [1.547, 9.244, 6.07], [5.449, 5.414, 8.482], [9.769, 4.477, 8.698], [0.288, 3.91, 7.598], [2.596, 6.413, 6.193], [6.458, 0.033, 12.72], [10.462, 9.365, 5.79], [7.94, 9.567, 10.443], [6.982, 0.121, 7.205], [3.86, 8.132, 15.384], [4.264, 5.742, 10.795], [2.14, 1.703, 6.081], [8.765, 3.998, 12.34], [8.122, 6.724, 14.992], [4.805, 9.402, 9.006], [7.857, 9.764, 6.137], [8.91, 3.502, 9.656], [9.255, 0.332, 12.623], [8.753, 5.523, 8.008], [1.642, 5.239, 5.595], [2.257, 2.506, 11.634], [5.622, 3.816, 6.33], [9.032, 7.354, 6.174], [8.516, 5.862, 6.444], [7.719, 1.06, 12.606], [4.952, 2.414, 6.679], [0.057, 0.657, 11.612], [9.152, 8.893, 6.602], [4.192, 6.049, 6.173], [2.104, 0.169, 5.529], [2.278, 7.878, 5.488], [9.487, 4.816, 5.583], [2.837, 1.984, 10.232], [1.277, 10.283, 12.284], [5.515, 5.344, 6.846], [2.284, 7.912, 8.57], [5.153, 9.563, 10.589], [2.138, 6.531, 7.748], [2.01, 1.713, 7.717], [8.816, 10.256, 9.285], [2.596, 0.174, 13.194], [0.467, 6.65, 10.576], [7.977, 3.519, 11.005], [3.814, 0.082, 8.597], [1.738, 9.137, 7.673], [0.254, 5.335, 9.682], [3.147, 8.752, 17.647], [6.674, 6.856, 10.346], [3.005, 1.676, 12.8], [5.3, 9.499, 12.189], [0.465, 4.179, 6.008], [3.65, 2.209, 5.731], [5.774, 8.031, 12.74], [7.284, 10.108, 23.468], [2.036, 3.097, 23.485], [7.256, 8.856, 16.759], [2.036, 10.102, 23.473], [4.479, 6.594, 23.534], [2.064, 8.37, 19.377], [5.908, 3.098, 21.994], [9.723, 3.101, 23.531], [7.283, 3.105, 23.461], [0.663, 10.103, 22.001], [9.725, 6.605, 23.525], [5.954, 10.33, 16.6], [3.839, 9.705, 12.862], [0.814, 10.197, 19.774], [3.491, 3.326, 19.323], [5.23, 3.047, 18.116], [0.095, 6.41, 17.5], [2.036, 6.605, 23.484], [4.48, 3.092, 23.529], [0.665, 3.104, 22.01], [2.188, 4.854, 19.446], [7.718, 5.116, 14.99], [10.049, 4.852, 21.716], [4.742, 9.97, 18.27], [2.072, 8.35, 21.521], [1.141, 1.549, 17.551], [6.034, 10.26, 19.782], [3.266, 10.113, 19.714], [7.32, 8.352, 21.516], [10.065, 3.292, 17.942], [10.047, 8.354, 21.71], [0.85, 6.56, 19.714], [2.075, 4.855, 21.528], [8.578, 8.353, 23.098], [3.328, 1.345, 23.107], [7.461, 1.169, 19.484], [4.735, 5.77, 15.287], [7.322, 4.86, 21.512], [2.409, 1.499, 19.36], [4.479, 10.095, 23.532], [9.227, 5.05, 18.042], [9.725, 10.103, 23.524], [8.575, 1.352, 23.095], [7.319, 1.353, 21.51], [1.204, 4.623, 17.693], [6.687, 7.418, 15.413], [10.048, 1.356, 21.711], [4.792, 1.346, 21.71], [0.553, 8.417, 17.951], [5.678, 8.048, 17.885], [4.797, 4.849, 21.719], [3.328, 8.344, 23.107], [6.183, 2.835, 19.874], [4.278, 6.865, 17.072], [8.575, 4.852, 23.099], [10.208, 10.373, 18.096], [5.91, 10.098, 21.999], [0.165, 10.167, 16.077], [8.178, 9.991, 15.316], [0.932, 3.101, 19.821], [2.072, 1.357, 21.522], [4.796, 8.346, 21.716], [5.719, 2.912, 15.923], [7.285, 6.604, 23.478], [9.355, 1.62, 18.928], [0.666, 6.603, 22.007], [5.914, 6.599, 22.004], [3.331, 4.846, 23.112], [9.343, 3.586, 14.27], [9.052, 2.746, 16.258], [3.26, 6.527, 18.864], [3.995, 1.346, 17.963], [0.733, 8.356, 14.237], [7.852, 7.878, 11.478], [9.593, 9.11, 14.548], [6.062, 4.667, 15.78], [1.045, 1.267, 15.613], [7.187, 1.457, 15.837], [6.901, 1.896, 17.779], [2.357, 0.156, 14.812], [5.357, 5.023, 17.588], [3.343, 6.27, 13.263], [7.759, 2.01, 13.931], [8.328, 9.795, 18.278], [0.475, 2.458, 14.435], [1.666, 6.745, 16.136], [1.971, 8.786, 15.89], [10.3, 5.296, 14.584], [1.254, 6.448, 14.074], [4.78, 7.212, 14.089], [9.043, 7.311, 16.274], [8.614, 7.599, 13.701]]}, "structure_after_r2SCAN": {"cell_angstrom": [10.5, 10.5, 29.0], "elements": "Si O O Si O O O O O O O O O O Si O O O O Si O Si O Si O O O Si O O Si O Si Si O O O O O Si O O Si Si Si Si Si O O O O O O Si Si O O O Si Si Si Si O O O O O O Si Si O O O O Hf O O Hf Hf O O Hf O O O O O Hf Hf O O Hf Hf O O Hf O O O O O Hf O O O Hf Hf Hf O O Hf O O O Hf O O O O O O O O Hf O Hf Hf Hf Hf O O O O O O O O Hf Hf Hf Hf O O O O Sc Ga Ga Ga Sc O O O O O O O O Sc O Sc Ga O O", "tags": "10011111001101001000000010101101100110010001010000011001001111001111100122122122222111111222112121112121222112121222112211221121211122121222111111111111111111111111", "positions_angstrom": [[5.728, 5.553, 10.058], [6.033, 1.217, 6.503], [3.886, 8.082, 8.819], [2.991, 5.59, 11.776], [0.629, 2.18, 11.621], [9.6, 7.288, 11.084], [10.123, 0.368, 10.062], [6.547, 4.27, 10.692], [4.447, 2.524, 8.229], [1.002, 2.716, 5.466], [2.626, 4.037, 11.978], [7.672, 1.949, 11.23], [8.086, 0.843, 8.188], [1.41, 7.794, 9.897], [3.244, 1.565, 8.759], [6.092, 9.52, 8.035], [1.391, 6.134, 11.764], [9.304, 9.105, 8.237], [6.905, 5.936, 6.231], [1.547, 9.244, 6.07], [5.449, 5.414, 8.482], [9.769, 4.477, 8.698], [0.288, 3.91, 7.598], [2.596, 6.413, 6.193], [6.425, 0.12, 12.694], [10.462, 9.365, 5.79], [7.912, 9.615, 10.434], [6.982, 0.121, 7.205], [3.738, 8.227, 15.23], [4.203, 5.669, 10.734], [2.14, 1.703, 6.081], [8.761, 4.07, 12.324], [7.857, 6.768, 14.782], [4.805, 9.402, 9.006], [7.857, 9.764, 6.137], [8.915, 3.511, 9.655], [9.259, 0.29, 12.619], [8.753, 5.523, 8.008], [1.642, 5.239, 5.595], [2.228, 2.537, 11.625], [5.622, 3.816, 6.33], [9.032, 7.354, 6.174], [8.516, 5.862, 6.444], [7.735, 1.066, 12.564], [4.952, 2.414, 6.679], [0.059, 0.645, 11.583], [9.152, 8.893, 6.602], [4.192, 6.049, 6.173], [2.104, 0.169, 5.529], [2.278, 7.878, 5.488], [9.487, 4.816, 5.583], [2.824, 2.024, 10.225], [1.284, 10.274, 12.236], [5.515, 5.344, 6.846], [2.284, 7.912, 8.57], [5.162, 9.646, 10.559], [2.138, 6.531, 7.748], [2.01, 1.713, 7.717], [8.807, 10.262, 9.271], [2.582, 0.206, 13.156], [0.426, 6.667, 10.536], [7.984, 3.545, 10.994], [3.814, 0.082, 8.597], [1.738, 9.137, 7.673], [0.256, 5.348, 9.65], [2.895, 8.699, 17.492], [6.607, 6.838, 10.344], [2.976, 1.715, 12.795], [5.292, 9.572, 12.146], [0.465, 4.179, 6.008], [3.65, 2.209, 5.731], [5.748, 8.094, 12.621], [7.056, 10.039, 23.251], [1.808, 3.028, 23.268], [7.002, 8.822, 16.602], [1.808, 10.032, 23.256], [4.252, 6.525, 23.317], [1.766, 8.26, 19.166], [5.681, 3.028, 21.777], [9.496, 3.032, 23.314], [7.056, 3.035, 23.244], [0.436, 10.033, 21.785], [9.497, 6.535, 23.308], [5.768, 10.356, 16.472], [3.843, 9.774, 12.832], [0.526, 10.006, 19.553], [3.268, 3.3, 19.112], [5.018, 3.012, 17.912], [-0.133, 6.239, 16.902], [1.808, 6.535, 23.267], [4.252, 3.023, 23.312], [0.438, 3.034, 21.794], [1.95, 4.848, 19.234], [7.521, 5.147, 14.804], [9.821, 4.783, 21.499], [4.487, 9.906, 18.082], [1.844, 8.28, 21.305], [0.966, 1.474, 17.404], [5.81, 10.2, 19.558], [3.016, 10.091, 19.507], [7.092, 8.282, 21.3], [9.895, 3.241, 17.849], [9.819, 8.284, 21.493], [0.695, 6.514, 19.623], [1.847, 4.785, 21.312], [8.35, 8.283, 22.882], [3.1, 1.275, 22.89], [7.236, 1.107, 19.265], [4.547, 5.759, 15.061], [7.094, 4.79, 21.296], [2.236, 1.478, 19.162], [4.251, 10.025, 23.315], [9.086, 5.024, 17.823], [9.497, 10.033, 23.308], [8.347, 1.283, 22.879], [7.091, 1.284, 21.293], [1.024, 4.527, 17.45], [6.423, 7.47, 15.122], [9.82, 1.286, 21.495], [4.564, 1.276, 21.493], [0.337, 8.257, 17.586], [5.413, 8.011, 17.629], [4.57, 4.779, 21.502], [3.1, 8.275, 22.89], [5.945, 2.76, 19.669], [3.964, 6.791, 16.829], [8.348, 4.783, 22.882], [9.981, 10.271, 17.876], [5.682, 10.029, 21.782], [-0.046, 10.209, 15.828], [7.948, 9.965, 15.143], [0.701, 3.058, 19.615], [1.844, 1.288, 21.305], [4.568, 8.277, 21.499], [5.517, 2.872, 15.692], [7.058, 6.534, 23.261], [9.156, 1.507, 18.731], [0.438, 6.534, 21.79], [5.687, 6.529, 21.787], [3.103, 4.776, 22.895], [9.234, 3.63, 14.281], [8.916, 2.726, 16.128], [3.052, 6.462, 18.67], [3.808, 1.313, 17.759], [0.54, 8.247, 14.188], [7.794, 7.893, 11.417], [9.434, 9.174, 14.395], [5.84, 4.635, 15.58], [0.911, 1.3, 15.486], [6.975, 1.422, 15.682], [6.772, 1.97, 17.584], [2.248, 0.172, 14.75], [5.116, 4.982, 17.372], [3.263, 6.473, 13.091], [7.781, 2.049, 13.858], [8.105, 9.727, 18.082], [0.425, 2.6, 14.372], [1.813, 6.66, 15.946], [1.833, 8.789, 15.744], [10.202, 5.402, 14.911], [1.211, 6.421, 13.974], [4.722, 7.313, 13.982], [8.69, 7.33, 16.106], [8.477, 7.597, 13.529]]}, "run_times": ["melt and quench of 2 cells with the learned potential PET-MAD, 64 runs (164 atoms): 2,582 to 6,351 s each on 4 vCPUs (AMD EPYC, Intel Xeon).", "r²SCAN relaxation, 127 runs (164 atoms): 113 to 1,102 s each on 16 vCPUs (AMD EPYC, Intel Xeon).", "HSE06 single point, 4 runs (164 atoms): 692 to 893 s each on 16 vCPUs (AMD EPYC, Intel Xeon)."]}